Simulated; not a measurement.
{"material": "amorphous Y₀.₆B₀.₄O₁.₅ on 4H-SiC", "family": "amorphous insulators on GaN and silicon carbide", "design": {"channel": "4H-SiC", "host": "Y", "guest": "B", "share": 0.4, "nitrogen": 0}, "what": "one periodic stack of amorphous Y₀.₆B₀.₄O₁.₅ and 4H-SiC(0001), with two interfaces", "formula": "Y24B16C120H24O72Si120", "method": "Quenched from the melt with the learned potential PET-MAD, and partly relaxed in r²SCAN with the channel's inner planes held. The barriers use this stack's line-up, HSE06 edges for the channel, and dielectric-dependent PBE0 edges for the vibrating glass. The channel is two mirrored halves, whose backs are capped with hydrogen and face each other across a gap.", "check_against_measurements": {"summary": "Barriers for holes were compared with 18 photoemission values from three groups, mostly of simple oxides on GaN. A change of insulator within one group's values was 0.63 eV off, against 1.03 eV for predicting no change, but among the metal oxides alone it was hardly better than predicting no change. Barriers for electrons failed the same check (1.6 eV off, no better than no change), and oxynitrides, the interface's own dipole and the other properties are unchecked.", "properties": {"barrier for holes": {"bar": "missed, with an error in a change of 0.63 eV, where 0.5 was allowed and predicting no change gives 1.03", "least_change_taken_as_resolved": "0.65 eV"}}, "failed": {"barrier for electrons": "an error in a change of 1.63 eV, against a bar of 0.50 and 1.60 for predicting no change"}}, "known_limit": "Against 12 measured cases on GaN and SiC, ten of this method's conduction edges were within about 0.8 eV, as often high as low. MgO's was about 3 eV too low, and that of an oxide of Al and Ti 1.5 eV too high. So a change in the barrier for electrons between insulators was no better than predicting none.", "caveats": ["By our own rule, a cell is partly crystallised if its cations' strongest Bragg peak is over half a perfect crystal's. Glassy ones have 0.15 to 0.4 of it, and some lie between.", "The hybrid's gaps of these glasses can miss those of real films by about 2 eV either way. Silica's is 9.9 eV against a measured 8.9 (Afanas'ev and Stesmans, 2000), and MgO's barriers on GaN are 2.3 eV for holes and 0.1 for electrons, against a measured 1.2 and 2.8 (Supardan and colleagues, 2019)."], "quench_ps": 13.8, "partly_crystallised": false, "strongest_bragg_peak_of_the_cations": 0.181, "barriers_ev": {"electrons": 1.305, "holes": 2.377}, "r2scan_gap_at_one_k_point_ev": 2.745, "largest_force_left_ev_angstrom": 0.084, "structure_from_learned_potential": {"lattice_angstrom": [[9.228, 5.328, 0.0], [-9.228, 5.328, 0.0], [0.0, 0.0, 45.128]], "sites_fractional": [["Si", 0.9997, 0.5012, 0.6095], ["Si", 0.1686, 0.834, 0.6084], ["Si", 0.0068, 0.0042, 0.6074], ["Si", 0.172, 0.3422, 0.6074], ["Si", 0.3346, 0.6647, 0.6048], ["Si", 0.3313, 0.1669, 0.6038], ["Si", 0.4969, 0.5019, 0.6054], ["Si", 0.6694, 0.8347, 0.6107], ["Si", 0.5, 0.0049, 0.6082], ["Si", 0.6671, 0.3332, 0.6084], ["Si", 0.8263, 0.6605, 0.6107], ["Si", 0.8351, 0.1702, 0.6087], ["C", 0.1669, 0.667, 0.5938], ["C", 0.3329, 0.0004, 0.5925], ["C", 0.1663, 0.1711, 0.5927], ["C", 0.3338, 0.5009, 0.5907], ["C", 0.5034, 0.8369, 0.5949], ["C", 0.5008, 0.3348, 0.5935], ["C", 0.6667, 0.6687, 0.5944], ["C", 0.8361, 0.0011, 0.5955], ["C", 0.6681, 0.1681, 0.5939], ["C", 0.8328, 0.5004, 0.5944], ["C", 0.9979, 0.8316, 0.5958], ["C", 0.0017, 0.3359, 0.5944], ["Si", 0.1661, 0.6665, 0.5518], ["Si", 0.3333, 0.9994, 0.5512], ["Si", 0.1658, 0.1674, 0.551], ["Si", 0.333, 0.4999, 0.5502], ["Si", 0.5013, 0.8344, 0.5521], ["Si", 0.5008, 0.3338, 0.5513], ["Si", 0.6672, 0.6677, 0.5521], ["Si", 0.8336, 0.9998, 0.5524], ["Si", 0.6671, 0.1671, 0.5519], ["Si", 0.8333, 0.5002, 0.5523], ["Si", 0.999, 0.8323, 0.5525], ["Si", 0.0001, 0.334, 0.5522], ["C", 0.1667, 0.5, 0.5376], ["C", 0.3333, 0.8333, 0.5376], ["C", 0.1667, 1.0, 0.5376], ["C", 0.3333, 0.3333, 0.5376], ["C", 0.5, 0.6667, 0.5376], ["C", 0.5, 0.1667, 0.5376], ["C", 0.6667, 0.5, 0.5376], ["C", 0.8333, 0.8333, 0.5376], ["C", 0.6667, 1.0, 0.5376], ["C", 0.8333, 0.3333, 0.5376], ["C", 0.0, 0.6667, 0.5376], ["C", 0.0, 0.1667, 0.5376], ["Si", 0.1667, 0.5, 0.4957], ["Si", 0.3333, 0.8333, 0.4957], ["Si", 0.1667, 1.0, 0.4957], ["Si", 0.3333, 0.3333, 0.4957], ["Si", 0.5, 0.6667, 0.4957], ["Si", 0.5, 0.1667, 0.4957], ["Si", 0.6667, 0.5, 0.4957], ["Si", 0.8333, 0.8333, 0.4957], ["Si", 0.6667, 1.0, 0.4957], ["Si", 0.8333, 0.3333, 0.4957], ["Si", 0.0, 0.6667, 0.4957], ["Si", 0.0, 0.1667, 0.4957], ["C", 0.1667, 0.6667, 0.4817], ["C", 0.3333, 0.0, 0.4817], ["C", 0.1667, 0.1667, 0.4817], ["C", 0.3333, 0.5, 0.4817], ["C", 0.5, 0.8333, 0.4817], ["C", 0.5, 0.3333, 0.4817], ["C", 0.6667, 0.6667, 0.4817], ["C", 0.8333, 0.0, 0.4817], ["C", 0.6667, 0.1667, 0.4817], ["C", 0.8333, 0.5, 0.4817], ["C", 0.0, 0.8333, 0.4817], ["C", 0.0, 0.3333, 0.4817], ["Si", 0.1667, 0.6667, 0.4399], ["Si", 0.3333, 0.0, 0.4399], ["Si", 0.1667, 0.1667, 0.4399], ["Si", 0.3333, 0.5, 0.4399], ["Si", 0.5, 0.8333, 0.4399], ["Si", 0.5, 0.3333, 0.4399], ["Si", 0.6667, 0.6667, 0.4399], ["Si", 0.8333, 0.0, 0.4399], ["Si", 0.6667, 0.1667, 0.4399], ["Si", 0.8333, 0.5, 0.4399], ["Si", 0.0, 0.8333, 0.4399], ["Si", 0.0, 0.3333, 0.4399], ["C", 1.0, 0.5, 0.426], ["C", 0.1667, 0.8333, 0.426], ["C", 0.0, 0.0, 0.426], ["C", 0.1667, 0.3333, 0.426], ["C", 0.3333, 0.6667, 0.426], ["C", 0.3333, 0.1667, 0.426], ["C", 0.5, 0.5, 0.426], ["C", 0.6667, 0.8333, 0.426], ["C", 0.5, 1.0, 0.426], ["C", 0.6667, 0.3333, 0.426], ["C", 0.8333, 0.6667, 0.426], ["C", 0.8333, 0.1667, 0.426], ["Si", 1.0, 0.5, 0.3841], ["Si", 0.1667, 0.8333, 0.3841], ["Si", 0.0, 0.0, 0.3841], ["Si", 0.1667, 0.3333, 0.3841], ["Si", 0.3333, 0.6667, 0.3841], ["Si", 0.3333, 0.1667, 0.3841], ["Si", 0.5, 0.5, 0.3841], ["Si", 0.6667, 0.8333, 0.3841], ["Si", 0.5, 1.0, 0.3841], ["Si", 0.6667, 0.3333, 0.3841], ["Si", 0.8333, 0.6667, 0.3841], ["Si", 0.8333, 0.1667, 0.3841], ["C", 0.1667, 0.6667, 0.3701], ["C", 0.3333, 0.0, 0.3701], ["C", 0.1667, 0.1667, 0.3701], ["C", 0.3333, 0.5, 0.3701], ["C", 0.5, 0.8333, 0.3701], ["C", 0.5, 0.3333, 0.3701], ["C", 0.6667, 0.6667, 0.3701], ["C", 0.8333, 0.0, 0.3701], ["C", 0.6667, 0.1667, 0.3701], ["C", 0.8333, 0.5, 0.3701], ["C", 0.0, 0.8333, 0.3701], ["C", 0.0, 0.3333, 0.3701], ["H", 0.1667, 0.6667, 0.3464], ["H", 0.3333, 0.0, 0.3464], ["H", 0.1667, 0.1667, 0.3464], ["H", 0.3333, 0.5, 0.3464], ["H", 0.5, 0.8333, 0.3464], ["H", 0.5, 0.3333, 0.3464], ["H", 0.6667, 0.6667, 0.3464], ["H", 0.8333, 0.0, 0.3464], ["H", 0.6667, 0.1667, 0.3464], ["H", 0.8333, 0.5, 0.3464], ["H", 0.0, 0.8333, 0.3464], ["H", 0.0, 0.3333, 0.3464], ["Si", 0.9936, 0.4968, 0.0009], ["Si", 0.1647, 0.8309, 0.9984], ["Si", 0.9969, 0.9999, 0.001], ["Si", 0.1647, 0.338, 0.9995], ["Si", 0.3352, 0.6675, 0.9993], ["Si", 0.33, 0.1649, 0.9983], ["Si", 0.4974, 0.4983, 0.9984], ["Si", 0.6695, 0.8379, 0.001], ["Si", 0.4993, 0.0025, 0.9986], ["Si", 0.6679, 0.3336, 0.0025], ["Si", 0.832, 0.6685, 0.9991], ["Si", 0.8322, 0.1726, 0.0017], ["C", 0.1639, 0.664, 0.0128], ["C", 0.3316, 0.9992, 0.0128], ["C", 0.1651, 0.1681, 0.0127], ["C", 0.3338, 0.5005, 0.0137], ["C", 0.5014, 0.8367, 0.0129], ["C", 0.4982, 0.3317, 0.0131], ["C", 0.6646, 0.6676, 0.0131], ["C", 0.8335, 0.0048, 0.0146], ["C", 0.6639, 0.1657, 0.0149], ["C", 0.8322, 0.5028, 0.0148], ["C", 0.9995, 0.834, 0.0133], ["C", 0.9987, 0.335, 0.0148], ["Si", 0.166, 0.666, 0.0553], ["Si", 0.333, 0.9999, 0.0551], ["Si", 0.1667, 0.167, 0.0553], ["Si", 0.3337, 0.5002, 0.0555], ["Si", 0.5001, 0.8339, 0.0554], ["Si", 0.4992, 0.3328, 0.0555], ["Si", 0.6659, 0.6665, 0.0554], ["Si", 0.8334, 0.001, 0.0563], ["Si", 0.6657, 0.1659, 0.0564], ["Si", 0.8335, 0.5011, 0.0563], ["Si", 0.0002, 0.8333, 0.0555], ["Si", 0.0002, 0.3339, 0.0563], ["C", 0.1667, 0.5, 0.0696], ["C", 0.3333, 0.8333, 0.0696], ["C", 0.1667, 1.0, 0.0696], ["C", 0.3333, 0.3333, 0.0696], ["C", 0.5, 0.6667, 0.0696], ["C", 0.5, 0.1667, 0.0696], ["C", 0.6667, 0.5, 0.0696], ["C", 0.8333, 0.8333, 0.0696], ["C", 0.6667, 1.0, 0.0696], ["C", 0.8333, 0.3333, 0.0696], ["C", 0.0, 0.6667, 0.0696], ["C", 0.0, 0.1667, 0.0696], ["Si", 0.1667, 0.5, 0.1116], ["Si", 0.3333, 0.8333, 0.1116], ["Si", 0.1667, 1.0, 0.1116], ["Si", 0.3333, 0.3333, 0.1116], ["Si", 0.5, 0.6667, 0.1116], ["Si", 0.5, 0.1667, 0.1116], ["Si", 0.6667, 0.5, 0.1116], ["Si", 0.8333, 0.8333, 0.1116], ["Si", 0.6667, 1.0, 0.1116], ["Si", 0.8333, 0.3333, 0.1116], ["Si", 0.0, 0.6667, 0.1116], ["Si", 0.0, 0.1667, 0.1116], ["C", 0.1667, 0.6667, 0.1256], ["C", 0.3333, 0.0, 0.1256], ["C", 0.1667, 0.1667, 0.1256], ["C", 0.3333, 0.5, 0.1256], ["C", 0.5, 0.8333, 0.1256], ["C", 0.5, 0.3333, 0.1256], ["C", 0.6667, 0.6667, 0.1256], ["C", 0.8333, 0.0, 0.1256], ["C", 0.6667, 0.1667, 0.1256], ["C", 0.8333, 0.5, 0.1256], ["C", 0.0, 0.8333, 0.1256], ["C", 0.0, 0.3333, 0.1256], ["Si", 0.1667, 0.6667, 0.1674], ["Si", 0.3333, 0.0, 0.1674], ["Si", 0.1667, 0.1667, 0.1674], ["Si", 0.3333, 0.5, 0.1674], ["Si", 0.5, 0.8333, 0.1674], ["Si", 0.5, 0.3333, 0.1674], ["Si", 0.6667, 0.6667, 0.1674], ["Si", 0.8333, 0.0, 0.1674], ["Si", 0.6667, 0.1667, 0.1674], ["Si", 0.8333, 0.5, 0.1674], ["Si", 0.0, 0.8333, 0.1674], ["Si", 0.0, 0.3333, 0.1674], ["C", 1.0, 0.5, 0.1812], ["C", 0.1667, 0.8333, 0.1812], ["C", 0.0, 0.0, 0.1812], ["C", 0.1667, 0.3333, 0.1812], ["C", 0.3333, 0.6667, 0.1812], ["C", 0.3333, 0.1667, 0.1812], ["C", 0.5, 0.5, 0.1812], ["C", 0.6667, 0.8333, 0.1812], ["C", 0.5, 1.0, 0.1812], ["C", 0.6667, 0.3333, 0.1812], ["C", 0.8333, 0.6667, 0.1812], ["C", 0.8333, 0.1667, 0.1812], ["Si", 1.0, 0.5, 0.2232], ["Si", 0.1667, 0.8333, 0.2232], ["Si", 0.0, 0.0, 0.2232], ["Si", 0.1667, 0.3333, 0.2232], ["Si", 0.3333, 0.6667, 0.2232], ["Si", 0.3333, 0.1667, 0.2232], ["Si", 0.5, 0.5, 0.2232], ["Si", 0.6667, 0.8333, 0.2232], ["Si", 0.5, 1.0, 0.2232], ["Si", 0.6667, 0.3333, 0.2232], ["Si", 0.8333, 0.6667, 0.2232], ["Si", 0.8333, 0.1667, 0.2232], ["C", 0.1667, 0.6667, 0.2371], ["C", 0.3333, 0.0, 0.2371], ["C", 0.1667, 0.1667, 0.2371], ["C", 0.3333, 0.5, 0.2371], ["C", 0.5, 0.8333, 0.2371], ["C", 0.5, 0.3333, 0.2371], ["C", 0.6667, 0.6667, 0.2371], ["C", 0.8333, 0.0, 0.2371], ["C", 0.6667, 0.1667, 0.2371], ["C", 0.8333, 0.5, 0.2371], ["C", 0.0, 0.8333, 0.2371], ["C", 0.0, 0.3333, 0.2371], ["H", 0.1667, 0.6667, 0.2609], ["H", 0.3333, 0.0, 0.2609], ["H", 0.1667, 0.1667, 0.2609], ["H", 0.3333, 0.5, 0.2609], ["H", 0.5, 0.8333, 0.2609], ["H", 0.5, 0.3333, 0.2609], ["H", 0.6667, 0.6667, 0.2609], ["H", 0.8333, 0.0, 0.2609], ["H", 0.6667, 0.1667, 0.2609], ["H", 0.8333, 0.5, 0.2609], ["H", 0.0, 0.8333, 0.2609], ["H", 0.0, 0.3333, 0.2609], ["O", 0.1807, 0.6741, 0.702], ["Y", 0.6784, 0.4909, 0.9355], ["O", 0.8269, 0.1984, 0.9649], ["O", 0.7974, 0.6362, 0.6468], ["O", 0.7894, 0.9327, 0.8016], ["Y", 0.2881, 0.5272, 0.857], ["O", 0.2205, 0.0717, 0.6856], ["O", 0.1666, 0.8248, 0.9625], ["O", 0.6818, 0.8356, 0.6476], ["Y", 0.3929, 0.5195, 0.7784], ["O", 0.5945, 0.2569, 0.8389], ["O", 0.3381, 0.6415, 0.6411], ["Y", 0.6942, 0.857, 0.7551], ["O", 0.024, 0.1957, 0.7067], ["B", 0.3846, 0.8489, 0.8887], ["O", 0.4031, 0.7921, 0.8637], ["O", 0.9361, 0.6925, 0.779], ["B", 0.6448, 0.1714, 0.8258], ["B", 0.5559, 0.4467, 0.8819], ["O", 0.6965, 0.3376, 0.773], ["O", 0.6937, 0.038, 0.7311], ["O", 0.6842, 0.2194, 0.7041], ["Y", 0.056, 0.6845, 0.7399], ["O", 0.1921, 0.3248, 0.7553], ["B", 0.1866, 0.0769, 0.6573], ["O", 0.065, 0.1026, 0.9035], ["O", 0.2067, 0.375, 0.6434], ["Y", 0.281, 0.3126, 0.9301], ["O", 0.4151, 0.2497, 0.7318], ["Y", 0.7343, 0.5276, 0.8011], ["O", 0.1825, 0.3104, 0.8362], ["O", 0.8032, 0.3199, 0.9219], ["Y", 0.3431, 0.233, 0.8383], ["O", 0.0154, 0.8855, 0.7286], ["B", 0.133, 0.0647, 0.8806], ["O", 0.3608, 0.5301, 0.6844], ["O", 0.8671, 0.127, 0.883], ["Y", 0.1615, 0.1258, 0.7283], ["O", 0.4731, 0.9871, 0.704], ["O", 0.1288, 0.7375, 0.8326], ["O", 0.1805, 0.8421, 0.6441], ["Y", 0.8645, 0.0417, 0.6758], ["O", 0.6574, 0.3261, 0.6446], ["B", 0.6123, 0.0751, 0.7126], ["O", 0.2866, 0.8292, 0.7665], ["Y", 0.1751, 0.5779, 0.933], ["O", 0.9477, 0.45, 0.7223], ["Y", 0.3633, 0.8453, 0.8172], ["Y", 0.8086, 0.3689, 0.8689], ["B", 0.8383, 0.9344, 0.9511], ["O", 0.2935, 0.0353, 0.8109], ["O", 0.4953, 0.4805, 0.9623], ["O", 0.5064, 0.0145, 0.9619], ["Y", 0.4832, 0.1792, 0.6765], ["O", 0.824, 0.664, 0.9634], ["O", 0.5656, 0.0635, 0.8057], ["B", 0.8902, 0.7935, 0.7144], ["O", 0.9686, 0.9883, 0.9642], ["O", 0.469, 0.7611, 0.7569], ["Y", 0.3139, 0.985, 0.9315], ["O", 0.3417, 0.672, 0.9639], ["O", 0.0741, 0.0281, 0.8531], ["O", 0.32, 0.1591, 0.9618], ["O", 0.2508, 0.4695, 0.9055], ["O", 0.7816, 0.2039, 0.8349], ["B", 0.7466, 0.7909, 0.809], ["B", 0.9231, 0.0703, 0.9011], ["O", 0.8903, 0.5286, 0.8331], ["Y", 0.8355, 0.4692, 0.6779], ["O", 0.8382, 0.1689, 0.6447], ["O", 0.2655, 0.0902, 0.8892], ["O", 0.1594, 0.3508, 0.9639], ["O", 0.0855, 0.0981, 0.7798], ["O", 0.0448, 0.0286, 0.6458], ["B", 0.0331, 0.6, 0.8423], ["O", 0.4547, 0.3577, 0.7974], ["B", 0.3276, 0.731, 0.7578], ["O", 0.5772, 0.4094, 0.6952], ["B", 0.5053, 0.3953, 0.7221], ["O", 0.9696, 0.2413, 0.783], ["O", 0.4896, 0.0116, 0.6441], ["Y", 0.1609, 0.4588, 0.7118], ["O", 0.2633, 0.7801, 0.9066], ["Y", 0.9517, 0.1452, 0.83], ["O", 0.9633, 0.4661, 0.9635], ["O", 0.8175, 0.754, 0.8285], ["B", 0.0831, 0.2243, 0.7737], ["B", 0.8291, 0.3339, 0.9533], ["O", 0.3121, 0.1574, 0.6404], ["O", 0.4716, 0.5065, 0.6415], ["Y", 0.8253, 0.2712, 0.7501], ["Y", 0.6243, 0.6301, 0.6792], ["O", 0.7047, 0.4991, 0.8847], ["O", 0.4805, 0.461, 0.8592], ["O", 0.993, 0.5008, 0.6453], ["O", 0.35, 0.6334, 0.8136], ["Y", 0.6755, 0.0635, 0.9266], ["O", 0.7028, 0.8684, 0.9641], ["O", 0.6972, 0.3361, 0.966], ["O", 0.0633, 0.5212, 0.8629], ["O", 0.7836, 0.8345, 0.7092], ["Y", 0.3283, 0.807, 0.6707], ["Y", 0.4654, 0.1788, 0.7774], ["O", 0.5191, 0.5154, 0.7354], ["O", 0.4829, 0.3716, 0.9073], ["O", 0.644, 0.6829, 0.79], ["O", 0.8586, 0.6574, 0.707], ["Y", 0.0517, 0.8759, 0.8103], ["B", 0.3369, 0.5057, 0.6535], ["O", 0.4885, 0.9875, 0.8994], ["O", 0.825, 0.9664, 0.9216], ["O", 0.2233, 0.5878, 0.7539]]}, "structure_after_r2scan": {"lattice_angstrom": [[9.228, 5.328, 0.0], [-9.228, 5.328, 0.0], [0.0, 0.0, 45.128]], "sites_fractional": [["Si", 0.0001, 0.4997, 0.609], ["Si", 0.1681, 0.8329, 0.6078], ["Si", 0.0071, 0.0022, 0.6072], ["Si", 0.1721, 0.3405, 0.6073], ["Si", 0.335, 0.6632, 0.6048], ["Si", 0.3315, 0.1655, 0.6039], ["Si", 0.4974, 0.5003, 0.6049], ["Si", 0.6698, 0.8329, 0.6104], ["Si", 0.4996, 0.0026, 0.608], ["Si", 0.6669, 0.3309, 0.6082], ["Si", 0.8266, 0.6584, 0.6102], ["Si", 0.8357, 0.1684, 0.6088], ["C", 0.1674, 0.666, 0.5938], ["C", 0.3331, 0.9996, 0.5923], ["C", 0.1667, 0.1699, 0.5927], ["C", 0.3339, 0.4997, 0.5906], ["C", 0.5033, 0.8352, 0.5949], ["C", 0.5008, 0.3332, 0.5935], ["C", 0.6671, 0.6672, 0.5941], ["C", 0.8366, 0.9999, 0.5955], ["C", 0.6683, 0.1661, 0.594], ["C", 0.8329, 0.4984, 0.5942], ["C", 0.9975, 0.83, 0.5954], ["C", 0.0019, 0.3342, 0.5944], ["Si", 0.1663, 0.6664, 0.5518], ["Si", 0.3334, 0.9994, 0.5511], ["Si", 0.1659, 0.1673, 0.5511], ["Si", 0.3329, 0.4997, 0.5502], ["Si", 0.5013, 0.8341, 0.5521], ["Si", 0.5007, 0.3334, 0.5513], ["Si", 0.6672, 0.6674, 0.552], ["Si", 0.8338, 0.9996, 0.5524], ["Si", 0.6672, 0.1667, 0.552], ["Si", 0.8332, 0.4997, 0.5522], ["Si", 0.9988, 0.832, 0.5524], ["Si", 0.0002, 0.3336, 0.5522], ["C", 0.1667, 0.5, 0.5376], ["C", 0.3333, 0.8333, 0.5376], ["C", 0.1667, 1.0, 0.5376], ["C", 0.3333, 0.3333, 0.5376], ["C", 0.5, 0.6667, 0.5376], ["C", 0.5, 0.1667, 0.5376], ["C", 0.6667, 0.5, 0.5376], ["C", 0.8333, 0.8333, 0.5376], ["C", 0.6667, 1.0, 0.5376], ["C", 0.8333, 0.3333, 0.5376], ["C", 0.0, 0.6667, 0.5376], ["C", 0.0, 0.1667, 0.5376], ["Si", 0.1667, 0.5, 0.4957], ["Si", 0.3333, 0.8333, 0.4957], ["Si", 0.1667, 1.0, 0.4957], ["Si", 0.3333, 0.3333, 0.4957], ["Si", 0.5, 0.6667, 0.4957], ["Si", 0.5, 0.1667, 0.4957], ["Si", 0.6667, 0.5, 0.4957], ["Si", 0.8333, 0.8333, 0.4957], ["Si", 0.6667, 1.0, 0.4957], ["Si", 0.8333, 0.3333, 0.4957], ["Si", 0.0, 0.6667, 0.4957], ["Si", 0.0, 0.1667, 0.4957], ["C", 0.1667, 0.6667, 0.4817], ["C", 0.3333, 0.0, 0.4817], ["C", 0.1667, 0.1667, 0.4817], ["C", 0.3333, 0.5, 0.4817], ["C", 0.5, 0.8333, 0.4817], ["C", 0.5, 0.3333, 0.4817], ["C", 0.6667, 0.6667, 0.4817], ["C", 0.8333, 0.0, 0.4817], ["C", 0.6667, 0.1667, 0.4817], ["C", 0.8333, 0.5, 0.4817], ["C", 0.0, 0.8333, 0.4817], ["C", 0.0, 0.3333, 0.4817], ["Si", 0.1667, 0.6667, 0.4399], ["Si", 0.3333, 0.0, 0.4399], ["Si", 0.1667, 0.1667, 0.4399], ["Si", 0.3333, 0.5, 0.4399], ["Si", 0.5, 0.8333, 0.4399], ["Si", 0.5, 0.3333, 0.4399], ["Si", 0.6667, 0.6667, 0.4399], ["Si", 0.8333, 0.0, 0.4399], ["Si", 0.6667, 0.1667, 0.4399], ["Si", 0.8333, 0.5, 0.4399], ["Si", 0.0, 0.8333, 0.4399], ["Si", 0.0, 0.3333, 0.4399], ["C", 1.0, 0.5, 0.426], ["C", 0.1667, 0.8333, 0.426], ["C", 0.0, 0.0, 0.426], ["C", 0.1667, 0.3333, 0.426], ["C", 0.3333, 0.6667, 0.426], ["C", 0.3333, 0.1667, 0.426], ["C", 0.5, 0.5, 0.426], ["C", 0.6667, 0.8333, 0.426], ["C", 0.5, 1.0, 0.426], ["C", 0.6667, 0.3333, 0.426], ["C", 0.8333, 0.6667, 0.426], ["C", 0.8333, 0.1667, 0.426], ["Si", 1.0, 0.5, 0.3841], ["Si", 0.1667, 0.8333, 0.3841], ["Si", 0.0, 0.0, 0.3841], ["Si", 0.1667, 0.3333, 0.3841], ["Si", 0.3333, 0.6667, 0.3841], ["Si", 0.3333, 0.1667, 0.3841], ["Si", 0.5, 0.5, 0.3841], ["Si", 0.6667, 0.8333, 0.3841], ["Si", 0.5, 1.0, 0.3841], ["Si", 0.6667, 0.3333, 0.3841], ["Si", 0.8333, 0.6667, 0.3841], ["Si", 0.8333, 0.1667, 0.3841], ["C", 0.1667, 0.6667, 0.3701], ["C", 0.3333, 0.0, 0.3701], ["C", 0.1667, 0.1667, 0.3701], ["C", 0.3333, 0.5, 0.3701], ["C", 0.5, 0.8333, 0.3701], ["C", 0.5, 0.3333, 0.3701], ["C", 0.6667, 0.6667, 0.3701], ["C", 0.8333, 0.0, 0.3701], ["C", 0.6667, 0.1667, 0.3701], ["C", 0.8333, 0.5, 0.3701], ["C", 0.0, 0.8333, 0.3701], ["C", 0.0, 0.3333, 0.3701], ["H", 0.1667, 0.6667, 0.3464], ["H", 0.3333, 0.0, 0.3464], ["H", 0.1667, 0.1667, 0.3464], ["H", 0.3333, 0.5, 0.3464], ["H", 0.5, 0.8333, 0.3464], ["H", 0.5, 0.3333, 0.3464], ["H", 0.6667, 0.6667, 0.3464], ["H", 0.8333, 0.0, 0.3464], ["H", 0.6667, 0.1667, 0.3464], ["H", 0.8333, 0.5, 0.3464], ["H", 0.0, 0.8333, 0.3464], ["H", 0.0, 0.3333, 0.3464], ["Si", 0.9935, 0.4958, 0.0007], ["Si", 0.1638, 0.8294, 0.9984], ["Si", 0.9968, 0.9985, 0.0009], ["Si", 0.1648, 0.3371, 0.9993], ["Si", 0.3354, 0.6664, 0.9991], ["Si", 0.3297, 0.1628, 0.9983], ["Si", 0.4978, 0.4966, 0.9979], ["Si", 0.669, 0.837, 0.0006], ["Si", 0.4987, 0.0012, 0.9989], ["Si", 0.6678, 0.3321, 0.0025], ["Si", 0.8317, 0.6672, 0.9988], ["Si", 0.8325, 0.1712, 0.002], ["C", 0.1642, 0.6631, 0.0127], ["C", 0.331, 0.9978, 0.0129], ["C", 0.1648, 0.1672, 0.0125], ["C", 0.3343, 0.4996, 0.0134], ["C", 0.5012, 0.8354, 0.0129], ["C", 0.4982, 0.3304, 0.0129], ["C", 0.6643, 0.6669, 0.0126], ["C", 0.8333, 0.0034, 0.0145], ["C", 0.664, 0.1646, 0.015], ["C", 0.8322, 0.5019, 0.0147], ["C", 0.999, 0.8328, 0.0132], ["C", 0.9991, 0.3341, 0.0148], ["Si", 0.1658, 0.6655, 0.0552], ["Si", 0.3329, 0.9996, 0.0551], ["Si", 0.1665, 0.1667, 0.0552], ["Si", 0.3338, 0.4999, 0.0552], ["Si", 0.5002, 0.8336, 0.0553], ["Si", 0.4992, 0.3325, 0.0553], ["Si", 0.6656, 0.6663, 0.0551], ["Si", 0.8333, 0.0009, 0.0562], ["Si", 0.6656, 0.1657, 0.0564], ["Si", 0.8336, 0.501, 0.0561], ["Si", 1.0, 0.8329, 0.0554], ["Si", 0.0003, 0.3337, 0.0562], ["C", 0.1667, 0.5, 0.0696], ["C", 0.3333, 0.8333, 0.0696], ["C", 0.1667, 1.0, 0.0696], ["C", 0.3333, 0.3333, 0.0696], ["C", 0.5, 0.6667, 0.0696], ["C", 0.5, 0.1667, 0.0696], ["C", 0.6667, 0.5, 0.0696], ["C", 0.8333, 0.8333, 0.0696], ["C", 0.6667, 1.0, 0.0696], ["C", 0.8333, 0.3333, 0.0696], ["C", 0.0, 0.6667, 0.0696], ["C", 0.0, 0.1667, 0.0696], ["Si", 0.1667, 0.5, 0.1116], ["Si", 0.3333, 0.8333, 0.1116], ["Si", 0.1667, 1.0, 0.1116], ["Si", 0.3333, 0.3333, 0.1116], ["Si", 0.5, 0.6667, 0.1116], ["Si", 0.5, 0.1667, 0.1116], ["Si", 0.6667, 0.5, 0.1116], ["Si", 0.8333, 0.8333, 0.1116], ["Si", 0.6667, 1.0, 0.1116], ["Si", 0.8333, 0.3333, 0.1116], ["Si", 0.0, 0.6667, 0.1116], ["Si", 0.0, 0.1667, 0.1116], ["C", 0.1667, 0.6667, 0.1256], ["C", 0.3333, 0.0, 0.1256], ["C", 0.1667, 0.1667, 0.1256], ["C", 0.3333, 0.5, 0.1256], ["C", 0.5, 0.8333, 0.1256], ["C", 0.5, 0.3333, 0.1256], ["C", 0.6667, 0.6667, 0.1256], ["C", 0.8333, 0.0, 0.1256], ["C", 0.6667, 0.1667, 0.1256], ["C", 0.8333, 0.5, 0.1256], ["C", 0.0, 0.8333, 0.1256], ["C", 0.0, 0.3333, 0.1256], ["Si", 0.1667, 0.6667, 0.1674], ["Si", 0.3333, 0.0, 0.1674], ["Si", 0.1667, 0.1667, 0.1674], ["Si", 0.3333, 0.5, 0.1674], ["Si", 0.5, 0.8333, 0.1674], ["Si", 0.5, 0.3333, 0.1674], ["Si", 0.6667, 0.6667, 0.1674], ["Si", 0.8333, 0.0, 0.1674], ["Si", 0.6667, 0.1667, 0.1674], ["Si", 0.8333, 0.5, 0.1674], ["Si", 0.0, 0.8333, 0.1674], ["Si", 0.0, 0.3333, 0.1674], ["C", 1.0, 0.5, 0.1812], ["C", 0.1667, 0.8333, 0.1812], ["C", 0.0, 0.0, 0.1812], ["C", 0.1667, 0.3333, 0.1812], ["C", 0.3333, 0.6667, 0.1812], ["C", 0.3333, 0.1667, 0.1812], ["C", 0.5, 0.5, 0.1812], ["C", 0.6667, 0.8333, 0.1812], ["C", 0.5, 1.0, 0.1812], ["C", 0.6667, 0.3333, 0.1812], ["C", 0.8333, 0.6667, 0.1812], ["C", 0.8333, 0.1667, 0.1812], ["Si", 1.0, 0.5, 0.2232], ["Si", 0.1667, 0.8333, 0.2232], ["Si", 0.0, 0.0, 0.2232], ["Si", 0.1667, 0.3333, 0.2232], ["Si", 0.3333, 0.6667, 0.2232], ["Si", 0.3333, 0.1667, 0.2232], ["Si", 0.5, 0.5, 0.2232], ["Si", 0.6667, 0.8333, 0.2232], ["Si", 0.5, 1.0, 0.2232], ["Si", 0.6667, 0.3333, 0.2232], ["Si", 0.8333, 0.6667, 0.2232], ["Si", 0.8333, 0.1667, 0.2232], ["C", 0.1667, 0.6667, 0.2371], ["C", 0.3333, 0.0, 0.2371], ["C", 0.1667, 0.1667, 0.2371], ["C", 0.3333, 0.5, 0.2371], ["C", 0.5, 0.8333, 0.2371], ["C", 0.5, 0.3333, 0.2371], ["C", 0.6667, 0.6667, 0.2371], ["C", 0.8333, 0.0, 0.2371], ["C", 0.6667, 0.1667, 0.2371], ["C", 0.8333, 0.5, 0.2371], ["C", 0.0, 0.8333, 0.2371], ["C", 0.0, 0.3333, 0.2371], ["H", 0.1667, 0.6667, 0.2609], ["H", 0.3333, 0.0, 0.2609], ["H", 0.1667, 0.1667, 0.2609], ["H", 0.3333, 0.5, 0.2609], ["H", 0.5, 0.8333, 0.2609], ["H", 0.5, 0.3333, 0.2609], ["H", 0.6667, 0.6667, 0.2609], ["H", 0.8333, 0.0, 0.2609], ["H", 0.6667, 0.1667, 0.2609], ["H", 0.8333, 0.5, 0.2609], ["H", 0.0, 0.8333, 0.2609], ["H", 0.0, 0.3333, 0.2609], ["O", 0.1829, 0.6634, 0.7022], ["Y", 0.6839, 0.4867, 0.9348], ["O", 0.8274, 0.1958, 0.965], ["O", 0.7975, 0.6313, 0.6463], ["O", 0.7989, 0.9167, 0.8004], ["Y", 0.2923, 0.5153, 0.857], ["O", 0.2184, 0.0561, 0.6851], ["O", 0.164, 0.8221, 0.9626], ["O", 0.6838, 0.8325, 0.6473], ["Y", 0.3954, 0.506, 0.7787], ["O", 0.5969, 0.2383, 0.8378], ["O", 0.3389, 0.6394, 0.6413], ["Y", 0.6951, 0.8424, 0.7545], ["O", 0.0285, 0.1851, 0.7062], ["B", 0.3834, 0.8372, 0.8894], ["O", 0.4026, 0.7799, 0.8643], ["O", 0.9352, 0.6735, 0.7793], ["B", 0.6476, 0.1543, 0.8244], ["B", 0.5596, 0.4308, 0.8814], ["O", 0.6969, 0.32, 0.7725], ["O", 0.6975, 0.0225, 0.7283], ["O", 0.6857, 0.2075, 0.7034], ["Y", 0.0562, 0.6688, 0.7401], ["O", 0.1976, 0.3124, 0.7545], ["B", 0.1857, 0.0667, 0.6568], ["O", 0.0682, 0.1018, 0.9023], ["O", 0.2077, 0.3733, 0.6433], ["Y", 0.2897, 0.312, 0.9312], ["O", 0.4189, 0.2376, 0.7307], ["Y", 0.7332, 0.5085, 0.8016], ["O", 0.1882, 0.3006, 0.8348], ["O", 0.803, 0.3156, 0.9221], ["Y", 0.3446, 0.2176, 0.8381], ["O", 0.0176, 0.8731, 0.7298], ["B", 0.1317, 0.0555, 0.88], ["O", 0.3655, 0.5263, 0.6842], ["O", 0.8739, 0.1385, 0.8842], ["Y", 0.1636, 0.1128, 0.7276], ["O", 0.4728, 0.9768, 0.7035], ["O", 0.1281, 0.72, 0.8322], ["O", 0.1784, 0.8423, 0.6435], ["Y", 0.8626, 0.0345, 0.6755], ["O", 0.6574, 0.3223, 0.6445], ["B", 0.6132, 0.0625, 0.7113], ["O", 0.2846, 0.8133, 0.7668], ["Y", 0.1752, 0.565, 0.9333], ["O", 0.9506, 0.4366, 0.7216], ["Y", 0.3645, 0.8321, 0.8177], ["Y", 0.8132, 0.3469, 0.8689], ["B", 0.8397, 0.9346, 0.9507], ["O", 0.2943, 0.0193, 0.8109], ["O", 0.4969, 0.4766, 0.9617], ["O", 0.5048, 0.0117, 0.9622], ["Y", 0.4835, 0.1726, 0.6763], ["O", 0.8232, 0.6613, 0.963], ["O", 0.5673, 0.0464, 0.8043], ["B", 0.8948, 0.7822, 0.7146], ["O", 0.9693, 0.9867, 0.9639], ["O", 0.4718, 0.7519, 0.7572], ["Y", 0.3124, 0.9761, 0.932], ["O", 0.3421, 0.67, 0.9635], ["O", 0.0712, 0.0166, 0.8525], ["O", 0.3197, 0.1541, 0.9618], ["O", 0.2591, 0.4649, 0.9053], ["O", 0.785, 0.1872, 0.8329], ["B", 0.75, 0.774, 0.8086], ["B", 0.9276, 0.0753, 0.9011], ["O", 0.8906, 0.5087, 0.8331], ["Y", 0.8373, 0.4609, 0.6772], ["O", 0.8408, 0.1661, 0.6448], ["O", 0.2623, 0.075, 0.8882], ["O", 0.1612, 0.3507, 0.9634], ["O", 0.0923, 0.0884, 0.7799], ["O", 0.0445, 0.023, 0.6456], ["B", 0.0335, 0.5822, 0.8419], ["O", 0.4566, 0.3417, 0.797], ["B", 0.329, 0.7178, 0.7581], ["O", 0.5812, 0.4034, 0.695], ["B", 0.5089, 0.3855, 0.7221], ["O", 0.973, 0.2279, 0.7813], ["O", 0.4876, 0.0064, 0.644], ["Y", 0.1662, 0.4486, 0.7114], ["O", 0.2613, 0.7691, 0.9069], ["Y", 0.9583, 0.1346, 0.8281], ["O", 0.9632, 0.4638, 0.9633], ["O", 0.8182, 0.7355, 0.8284], ["B", 0.0888, 0.2129, 0.7729], ["B", 0.829, 0.3304, 0.9534], ["O", 0.3122, 0.155, 0.6406], ["O", 0.4726, 0.5045, 0.641], ["Y", 0.8265, 0.2568, 0.7488], ["Y", 0.6277, 0.6239, 0.6779], ["O", 0.7073, 0.4805, 0.8839], ["O", 0.485, 0.4445, 0.8584], ["O", 0.995, 0.4997, 0.6448], ["O", 0.3548, 0.6228, 0.8136], ["Y", 0.6733, 0.0568, 0.9281], ["O", 0.7029, 0.8705, 0.9634], ["O", 0.6971, 0.333, 0.9659], ["O", 0.0661, 0.5039, 0.8622], ["O", 0.7888, 0.823, 0.7088], ["Y", 0.3209, 0.801, 0.6702], ["Y", 0.4661, 0.1632, 0.7769], ["O", 0.5203, 0.5027, 0.7361], ["O", 0.4856, 0.3608, 0.907], ["O", 0.6457, 0.6673, 0.7897], ["O", 0.8661, 0.6478, 0.7068], ["Y", 0.0507, 0.8581, 0.8101], ["B", 0.339, 0.5033, 0.6533], ["O", 0.4881, 0.9758, 0.8999], ["O", 0.8288, 0.9677, 0.9211], ["O", 0.2277, 0.5742, 0.7538]]}, "definitions": "The barrier for holes is the channel's valence edge less the insulator's, and that for electrons is the insulator's conduction edge less the channel's. By our own rule, the glass's valence edge passes over one filled level for every 20 anions, which in oxides usually puts it 0.2 to 0.7 eV under the highest, and with nitrogen can put it further. Its conduction edge passes over up to as many empty levels that are spread over fewer than ten atoms.", "run_times": ["r²SCAN and HSE06 on the channel's crystal (8 atoms): 8 s on 16 vCPUs (Intel Xeon).", "melt, quench and vibrations of the glass with PET-MAD, 6 runs (110 atoms): 1,364 to 1,529 s each on 4 vCPUs (Intel Xeon).", "r²SCAN relaxation of the glass in the DFT code, 6 runs (110 atoms): 277 to 984 s each on 16 vCPUs (AMD EPYC, Intel Xeon).", "levels of the glass in the DFT code, once with HSE06 and twice with dielectric-dependent PBE0, 6 runs (110 atoms): 266 to 336 s each on 16 vCPUs (AMD EPYC).", "melt and quench of the insulator on the channel with PET-MAD, 10 runs (280 atoms): 741 to 1,425 s each on 16 vCPUs (AMD EPYC).", "r²SCAN relaxation of the stack in the DFT code, 10 runs (376 atoms): 195 to 433 s each on 16 vCPUs (AMD EPYC, Intel Xeon)."]}